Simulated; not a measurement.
{"formula": "NiPtCuZn", "space_group": "F-43m", "property": "optical response and colour of a metal", "method": {"name": "r²SCAN", "program": "dft", "known_error": "In our tests on 21 metals, its reflectance near 633 nm missed the measured one by 4 percentage points in the median, but by 19 to 28 in copper, TiN and AuAl₂, and in an earlier test by 38 in VN."}, "notes": ["The spectrum is that of independent particles, without local fields or spin–orbit coupling. The free electrons' damping isn't calculated, but taken as 0.1 eV. The transitions between bands are smeared by 0.1 eV, and their lifetimes, which would smooth peaks and dips, are left out.", "A reflectance is a flat surface's at normal incidence, and the colour is that of its mirror reflection in daylight. They and ε are means over polarisations. The film is free-standing and has that mean ε, and the sunlight is AM1.5G. The sphere is far smaller than the wavelength, and a value for a range is a mean over photon energy.", "r²SCAN puts the filled d bands of Cu too high, so any transitions from them begin too low, in a true metal by some tenths of an eV.", "The lowest plasmon is taken as the first energy at which ε₁ rises through zero with an ε₂ under 2, or under 5 if that zero is sharp. The strongest peak of energy loss can lie far higher. Over 8 eV ε₁ often grazes zero, so the plasmon can be many eV wide, and another zero could have counted. Its energy hasn't been tested against measurement."], "structure": {"cell": {"a": 5.862}, "sites": [["Ni", "4a", 0, 0, 0], ["Pt", "4b", 0.5, 0.5, 0.5], ["Cu", "4c", 0.25, 0.25, 0.25], ["Zn", "4d", 0.75, 0.75, 0.75]], "relaxed_in": "r²SCAN", "starting_structure": "a calculated one from the Open Quantum Materials Database"}, "values": {"unscreened_plasma_energy_of_free_electrons_eV": 5.4, "lowest_plasmon_eV": 14.16, "interband_onset_eV": null, "reflectance_percent": {"450 nm": 56, "550 nm": 61, "633 nm": 60, "650 nm": 60}, "permittivity_at_633_nm": {"ε1": -4.9, "ε2": 22}, "interband_ε2": {"0.5 eV": 27, "0.75 eV": 42, "1 eV": 37, "1.25 eV": 31, "1.5 eV": 26, "2 eV": 22, "3 eV": 9.9, "5 eV": 5.9}, "plasmonic_quality_−ε1/ε2_at_633_nm": 0.22, "colour_CIELAB": {"L*": 82, "a*": -2, "b*": 4, "C*": 4}, "sunlight_absorbed_by_an_opaque_piece_percent": 37, "daylight_through_a_10_nm_film_percent": 22, "absorption_of_a_small_sphere_in_water_um2_per_um3": {"400 to 700 nm": 18, "700 to 1350 nm": 4.8}, "mean_interband_ε2_from_800_to_2500_nm": 34}, "ground_state": {"method": "r²SCAN", "program": "dft", "energy_above_hull_meV_per_atom": 61, "magnetic_order": "none"}, "notes_on_the_results": {"notes": ["The mean ε₁ first rises through zero at 5.94 eV, but with an ε₂ of 4.5 that is too damped to count as a plasmon. With such a loss a zero counts only if its width is under a fifth of its energy, and this one's width is 4.30 eV. The lowest zero that is sharp, or has little loss, is the plasmon at 14.16 eV.", "Up to 8 eV, the mean ε₂ of the transitions between bands has a local peak of 43 at 0.8 eV. It is already over 1 at 0.3 eV, the lowest energy that is looked at, so no onset is given. A clear window, in which it stays under 1 just above the plasmon, is looked for only where the plasmon lies under 5 eV.", "The absorption of a small sphere of it in water has no strong, clear peak between 0.5 and 5 eV, but rises to 79 μm² per μm³ by 5 eV. The sphere's plasmon needs ε₁ near −3.5 and a small ε₂."]}, "run_times": {"this_property": ["r²SCAN single point with independent-particle optics (4 atoms, 11×11×11 k-mesh, 62 bands, k·p interpolation between the k-points): 35 s on 4 vCPUs (AMD EPYC)."]}}